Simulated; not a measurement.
{"formula": "Y2BeO4", "space_group": "Pnma", "property": "orbital make-up of the electronic states", "method": {"name": "r²SCAN, with Löwdin's projections of the states", "program": "our DFT code", "known_error": "In our tests on 61 crystals, our DFT code and VASP agreed within 0.05 eV on a centre and 1 point on a share nine times in ten, but another choice of orbitals often changes a share by 10 to 60% of itself, and typically moves a centre by 0.1 eV, or by 0.3 for an early metal's d and 0.7 for a metal's p."}, "notes": ["Our DFT code projects the states on free atoms' orbitals, made orthogonal by Löwdin's method, and our own script averages over energy, so counts and shares are approximate.", "A shell's centre is the mean energy of the middle 80% of its filled states, over all its element's atoms, and its marks are the means around their 10% and 90% points. Its count includes its share of the bonds, so a formally empty shell has one too.", "What a shell has below the lowest energy that is counted, as in the 2s bands of N, O and F, is left out, so its count can be short.", "Energies are from the valence-band top, and states are counted down to −12 eV. A shell may have gaps between its marks, so its centre is a mean and needn't be a level. Weight in a distant band can pull a mark far out, and the centre too.", "The shares of the highest filled and the lowest empty state are means over any states that are degenerate with them. Those within 0.3 eV can differ, since a flatter band nearby can outweigh that state.", "The d shell of Y is wide enough to take in part of the neighbours' states, so its weight in the filled states can be too high.", "The remaining notes are on the crystal's structure and ground state.", "The gap in r²SCAN is typically 20 to 30% too narrow, by our tests."], "caution": "Some of these results are doubtful; see the notes after them.", "structure": {"cell": {"a": 10.402, "b": 3.535, "c": 9.884}, "sites": [["Y", "4c", 0.0902, 0.25, 0.1769], ["Y", "4c", 0.1165, 0.25, 0.5887], ["Be", "4c", 0.1951, 0.25, 0.8741], ["O", "4c", 0.0142, 0.25, 0.3853], ["O", "4c", 0.0467, 0.25, 0.8511], ["O", "4c", 0.2502, 0.25, 0.0176], ["O", "4c", 0.279, 0.25, 0.7446]], "relaxed_in": "r²SCAN", "starting_structure": "a measured one from the Crystallography Open Database"}, "values": {"filled_shells": {"Y 4d": {"electrons_per_atom": 1.2, "centre_eV": -2.19, "lower_mark_eV": -3.5, "upper_mark_eV": -0.9}, "O 2p": {"electrons_per_atom": 5.0, "centre_eV": -1.69, "lower_mark_eV": -3.3, "upper_mark_eV": -0.4}}, "shares_within_0.3_eV_of_the_valence_band_top_percent": {"O 2p": 95, "Y 4d": 3, "the rest": 3}, "shares_within_0.3_eV_of_the_conduction_band_bottom_percent": {"Y 4d": 24, "O 2p": 7, "the rest": 69}, "shares_of_the_highest_filled_state_percent": {"O 2p": 97, "Y 4d": 1, "the rest": 3}, "shares_of_the_lowest_empty_state_percent": {"Y 4d": 20, "O 2p": 4, "the rest": 76}}, "ground_state": {"method": "r²SCAN", "program": "our DFT code", "energy_above_hull_meV_per_atom": 29, "magnetic_order": "none"}, "notes_on_the_results": {"notes": ["The rest of the states lies in shells that aren't named, such as most elements' outer s, or in no orbital, as between the atoms. At the conduction-band bottom it is so large that the named shells are a poor description. Most metals' empty p shells aren't projected on, so their neighbours' counts and shares take in part of that weight."]}, "run_times": {"this_property": ["Our DFT code, r²SCAN single point with density of states (28 atoms, 63 k-points, 576-point k-mesh for the density of states): 44 s on 16 vCPUs (AMD EPYC)."]}}